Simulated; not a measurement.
{"formula": "Mn13Ge2", "space_group": "P-1", "property": "magnetic moments under pressure", "method": {"name": "r²SCAN, from cells of slightly less and more volume with the shape and atoms relaxed, at 0 K", "program": "dft", "known_error": "In our tests of r²SCAN on three strongly magnetic metals, the net moment's fall with pressure was within 12% of the measured one in two of them, but three times too small in YFe₂, and in 29 crystals whose d ln m/d ln V was 1 or more, another meta-GGA found no magnetic order in half, and typically differed by a factor of two in the rest."}, "notes": ["r²SCAN can give V, Cr or Mn moments that are too large, or that the real metal lacks, and may then make it far too soft. In one test, on ten metals in which a third or more of the atoms were of those elements and had at least 1 μB, three bulk moduli were 24 to 43% below the measured ones, and the rest within 18%.", "The remaining notes are on the crystal's structure and ground state.", "r²SCAN can give a metal moments that are too large, or that the real one lacks, and can choose the wrong order.", "r²SCAN's large moments on Mn made several metals' volumes over 5% too large in our tests."], "caution": "The crystal's structure or ground state is in some doubt; see the notes after the results.", "values": {"log_moment_slope_with_log_volume": 0.64, "hydrostatic_bulk_modulus_GPa": 79.7}, "structure": {"cell": {"a": 6.523, "b": 6.766, "c": 7.198, "alpha": 122.34, "beta": 120.09, "gamma": 86.91}, "sites": [["Mn", "1a", 0, 0, 0], ["Mn", "2i", 0.1488, 0.4718, 0.4211], ["Mn", "2i", 0.2573, 0.9372, 0.7879], ["Mn", "2i", 0.3779, 0.4016, 1.1676], ["Mn", "2i", 0.0827, 0.7371, 0.2259], ["Mn", "2i", 0.2207, 0.2148, 0.6159], ["Mn", "2i", 0.3114, 0.6797, 0.9856], ["Ge", "2i", 0.4575, 0.1608, 0.3862]], "relaxed_in": "r²SCAN", "starting_structure": "a calculated one from the Alexandria database"}, "ground_state": {"method": "r²SCAN", "program": "dft", "energy_above_hull_meV_per_atom": 51, "magnetic_order": "antiferromagnetic"}, "notes_on_the_results": {"notes": ["With 2% less and more volume (steps of 0.02 in ln V), and the shape and atoms relaxed, in the same magnetic order, the pressure changes by +1.66 and −1.53 GPa, which is a bulk modulus of 79.7 GPa. Each 1% of volume changes a by 0.31%, b by 0.33% and c by 0.38%, and the angles too.", "The integral of the spin density's size, which is 3.46 μB per atom, changes by −1.30% when squeezed and by +1.25% when stretched, so d ln m/d ln V is 0.64.", "The remaining notes are on the crystal's structure and ground state.", "The crystal's relaxation moved far from the starting structure."]}, "run_times": {"this_property": ["r²SCAN relaxation in a fixed cell, 11 runs (30 atoms, 200 k-points, spin-polarised): from 66 s (1 step) to 5.5 min (3 steps) on 16 vCPUs, summing to 29 min."]}}